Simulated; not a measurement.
{"formula": "IrSb2", "space_group": "P2_1/c", "property": "phonon spectrum", "method": {"name": "harmonic phonons by finite displacements in r²SCAN", "program": "Our DFT code for the forces and phonopy 4.13 for the interpolation, with our own scripts for the force constants and sums", "known_error": "In our tests of r²SCAN on insulators without moments, the highest optical frequency at Γ, without any longitudinal shift, was typically 1.3% from the measured one (91 crystals) and the entropy at 298 K 1.2% (62), with nine in ten within about 6 and 4%, but one soft polar mode was 30% too low."}, "notes": ["The force constants are from frozen waves at 8 distinct wavevectors, on a superlattice that is at least 13 Å across.", "The LO–TO splitting is from Born charges and ε∞ found by perturbation theory in our DFT code with r²SCAN.", "The sums over the modes are given whether or not the crystal survives to each temperature, and leave out anharmonicity and thermal expansion.", "An instability between the calculated wavevectors could be missed, as could a weak one to a uniform strain.", "The Debye temperature is that of a Debye spectrum with the same mean frequency, and can lie far from the usual one, which rests on the sound waves.", "The dispersion's lines are in the reciprocal axes of the conventional cell, and run from Γ up to the wave that doubles the primitive cell. A point with * is interpolated, which is least sure for the lowest branches, and can make a real mode imaginary. At ζ = 0 the longitudinal modes have their shift for that direction.", "Wavevectors q are in the reciprocal axes of the conventional cell.", "The values leave out spin–orbit coupling."], "caution": "The crystal's structure or ground state is in some doubt; see the notes after the results.", "structure": {"cell": {"a": 6.647, "b": 6.594, "c": 6.746, "beta": 114.76}, "sites": [["Ir", "4e", 0.2287, 0.0007, 0.21], ["Sb", "4e", 0.1555, 0.6372, 0.3225], ["Sb", "4e", 0.3505, 0.1338, 0.6223]], "relaxed_in": "r²SCAN", "starting_structure": "a calculated one from the Materials Project"}, "values": {"has_imaginary_modes": false, "highest_frequency_cm-1": 234, "optical_frequencies_at_gamma_cm-1": [74, 74, 93, 97, 97, 104, 127, 129, 132, 134, 136, 141, 151, 153, 158, 160, 163, 169, 172, 172, 180, 182, 185, 185, 187, 187, 188, 194, 204, 213, 221, 223, 233], "frequencies_at_zone_boundary_cm-1": {"q = (1/2, 0, 0)": [51, 58, 61, 64, 102, 107, 109, 110, 110, 114, 115, 124, 132, 133, 133, 140, 157, 159, 160, 161, 171, 174, 175, 181, 186, 187, 190, 192, 196, 196, 197, 201, 215, 223, 227, 229], "q = (0, 0, 1/2)": [55, 55, 64, 64, 102, 102, 110, 110, 113, 113, 120, 120, 128, 128, 139, 139, 158, 158, 164, 164, 174, 174, 176, 176, 184, 184, 190, 190, 194, 194, 201, 201, 220, 220, 228, 228], "q = (0, 1/2, 0)": [59, 59, 74, 74, 97, 97, 101, 101, 113, 113, 118, 118, 129, 129, 136, 136, 139, 139, 167, 167, 174, 174, 181, 181, 184, 184, 193, 193, 197, 197, 201, 201, 218, 218, 229, 229], "q = (1/2, 0, 1/2)": [73, 73, 84, 84, 90, 90, 109, 109, 121, 121, 121, 121, 130, 130, 131, 131, 138, 138, 162, 162, 169, 169, 176, 176, 186, 186, 190, 190, 192, 192, 205, 205, 220, 220, 230, 230], "q = (1/2, 1/2, 1/2)": [76, 76, 83, 83, 100, 100, 104, 104, 107, 107, 122, 122, 134, 134, 138, 138, 151, 151, 155, 155, 168, 168, 180, 180, 181, 181, 190, 190, 198, 198, 208, 208, 222, 222, 224, 224], "q = (0, 1/2, 1/2)": [82, 82, 85, 85, 97, 97, 97, 97, 112, 112, 114, 114, 132, 132, 135, 135, 159, 159, 160, 160, 174, 174, 176, 176, 188, 188, 189, 189, 201, 201, 205, 205, 221, 221, 223, 223], "q = (1/2, 1/2, 0)": [84, 84, 86, 86, 92, 92, 97, 97, 115, 115, 119, 119, 125, 125, 135, 135, 154, 154, 163, 163, 174, 174, 179, 179, 185, 185, 194, 194, 201, 201, 202, 202, 219, 219, 226, 226]}, "dispersion_cm-1": {"(ζ, 0, 0)": {"ζ = 0": [0, 0, 0, 74, 75, 93, 97, 97, 104, 127, 130, 132, 134, 136, 141, 152, 153, 158, 160, 163, 169, 172, 176, 182, 185, 185, 186, 187, 188, 194, 204, 205, 213, 223, 224, 233], "ζ = 1/4*": [30, 35, 59, 74, 77, 92, 100, 106, 107, 123, 126, 128, 132, 136, 142, 148, 150, 154, 161, 163, 172, 175, 179, 179, 182, 187, 187, 191, 191, 194, 201, 203, 214, 224, 225, 231], "ζ = 1/2": [51, 58, 61, 64, 102, 107, 109, 110, 110, 114, 115, 124, 132, 133, 133, 140, 157, 159, 160, 161, 171, 174, 175, 181, 186, 187, 190, 192, 196, 196, 197, 201, 215, 223, 227, 229]}, "(0, ζ, 0)": {"ζ = 0": [0, 0, 0, 74, 75, 93, 97, 97, 109, 127, 129, 132, 134, 136, 143, 151, 153, 158, 161, 163, 172, 172, 173, 180, 182, 185, 186, 187, 187, 192, 194, 204, 213, 221, 232, 233], "ζ = 1/4*": [30, 41, 62, 81, 82, 86, 98, 100, 102, 123, 124, 128, 133, 136, 138, 144, 148, 148, 162, 169, 170, 173, 180, 180, 182, 183, 190, 192, 193, 194, 195, 204, 214, 220, 230, 231], "ζ = 1/2": [59, 59, 74, 74, 97, 97, 101, 101, 113, 113, 118, 118, 129, 129, 136, 136, 139, 139, 167, 167, 174, 174, 181, 181, 184, 184, 193, 193, 197, 197, 201, 201, 218, 218, 229, 229]}, "(0, 0, ζ)": {"ζ = 0": [0, 0, 0, 74, 75, 93, 97, 97, 104, 127, 130, 132, 134, 136, 141, 153, 153, 158, 160, 164, 169, 172, 179, 182, 185, 185, 186, 187, 188, 194, 195, 204, 213, 223, 230, 233], "ζ = 1/4*": [32, 36, 63, 70, 78, 95, 98, 104, 106, 123, 126, 127, 132, 137, 140, 147, 152, 154, 163, 170, 171, 174, 178, 180, 181, 185, 188, 188, 191, 195, 197, 204, 215, 223, 229, 230], "ζ = 1/2": [55, 55, 64, 64, 102, 102, 110, 110, 113, 113, 120, 120, 128, 128, 139, 139, 158, 158, 164, 164, 174, 174, 176, 176, 184, 184, 190, 190, 194, 194, 201, 201, 220, 220, 228, 228]}}, "density_of_states": {"bin_width_cm-1": 20, "percent_of_modes": [0, 1, 2, 6, 9, 12, 13, 8, 15, 18, 8, 8]}, "mean_frequency_cm-1": 151, "mean_frequency_by_element_cm-1": {"Ir": 140, "Sb": 157}, "debye_temperature_of_the_mean_frequency_K": 290, "widest_gap_cm-1": 0, "zero_point_energy_meV_per_atom": 28.1, "vibrational_free_energy_meV_per_atom": {"50 K": 28, "100 K": 24, "200 K": 4, "298 K": -27, "600 K": -166, "1000 K": -410}, "vibrational_entropy_J_per_K_mol_atoms": {"50 K": 3.2, "100 K": 11.7, "200 K": 25.7, "298 K": 34.9, "600 K": 51.9, "1000 K": 64.6}, "isochoric_heat_capacity_J_per_K_mol_atoms": {"50 K": 7.5, "100 K": 16.9, "200 K": 22.4, "298 K": 23.8, "600 K": 24.6, "1000 K": 24.8}, "isochoric_specific_heat_at_298_K_J_per_g_K": 0.164, "mean_on_site_force_constant_N_per_m": {"Ir": 246, "Sb": 193}, "rms_displacement_along_one_axis_at_298_K_Å": {"Ir": 0.057, "Sb": 0.064}, "rms_displacement_along_one_axis_at_0_K_Å": {"Ir": 0.027, "Sb": 0.032}, "rms_displacement_by_axis_at_298_K_Å": {"Ir": {"a": 0.058, "b": 0.056, "c": 0.057}, "Sb": {"a": 0.064, "b": 0.062, "c": 0.063}}}, "ground_state": {"method": "r²SCAN", "program": "our DFT code", "energy_above_hull_meV_per_atom": 0, "magnetic_order": "none"}, "notes_on_the_results": {"notes": ["The optical frequencies at Γ are without the shift of the longitudinal modes, which takes none above the highest.", "The zone's boundary is listed only where a wave doubles the cell. The softest mode there has 57% of its kinetic energy on Sb and 43% on Ir, and moves the atoms mostly along c. Sb moves furthest.", "The spectrum has no gap wider than 6 cm⁻¹.", "The remaining notes are on the crystal's structure and ground state.", "An estimate puts this formula's other structure higher. It rests on a stored DFT result in ABINIT's r²SCAN, shifted by a fit to the scale of our DFT code's r²SCAN. Only the shift depends on a structure that a learned potential relaxed.", "Without spin–orbit coupling, a narrow gap in r²SCAN of a compound of Sb, Te, Hg or Tl can be too wide as well as too narrow."]}, "run_times": {"this_property": ["Our DFT code, r²SCAN single point, 82 runs: from 17 s (12 atoms, 256 k-points) to 2.0 min (24 atoms, 128 k-points) on 16 vCPUs, summing to 92 min.", "Our DFT code, r²SCAN DFPT permittivity and Born charges with their ground state (12 atoms, 96 k-points, 288-point k-mesh for the density and further k-points of its own for the field's response): 3.0 min on 16 vCPUs (AMD EPYC).", "phonopy, phonon spectrum and thermal properties from given force constants (12 atoms): 3 s on 4 vCPUs (AMD EPYC).", "phonopy, phonon density of states from given force constants (12 atoms): 3 s on 4 vCPUs (AMD EPYC).", "phonopy, phonon dispersion from given force constants (12 atoms): 2 s on 4 vCPUs (AMD EPYC).", "Together these used 25 vCPU-hours."]}}